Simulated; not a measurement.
{"formula": "Cs2HgUCl6", "space_group": "P2_1/m", "property": "magnetic ordering temperature, exchange couplings and magnons", "method": {"name": "r²SCAN+rVV10 fit to collinear orders' energies, with a classical Monte Carlo", "program": "The DFT code and UppASD 6.0.2", "known_error": "Our tests had too few crystals with such spins to give its error."}, "notes": ["These values belong to the calculated collinear order, which may well not be the real one, and another order would have others.", "The couplings are from the energies of collinear orders, with the relaxed crystal held. 11 runs were made, in cells of up to 80 atoms. The k-meshes have 4 to 8 points.", "The Curie–Weiss temperature is much rougher than an ordering temperature, and can have the wrong sign where couplings compete.", "With the same couplings, quantum spins S would have mean-field and Curie–Weiss temperatures (S + 1)/S times as large as these classical ones.", "The remaining notes are on the crystal's structure and ground state.", "The ground state's moments on uranium are the spins alone, without the orbital moments that spin–orbit coupling brings. The real moments on uranium, and their order, may be quite different, or they may vanish.", "r²SCAN puts the filled 5f levels of uranium too high and the empty ones too low, so the real gap may be much wider than r²SCAN's, as it was by 1.5 to 2 eV in our tests of three dioxides.", "With spin–orbit coupling a gap in r²SCAN+rVV10 is usually too narrow, so it needn't be nearer the real one than the gap without.", "r²SCAN+rVV10 can choose the wrong magnetic order, or give one to a crystal that really has none."], "caution": "Some of these results are doubtful; see the notes after them.", "values": {"curie_temperature_K": null}, "structure": {"cell": {"a": 8.955, "b": 7.288, "c": 11.357, "beta": 105.99}, "sites": [["Cs", "2e", 0.2007, 0.25, 0.0582], ["Cs", "2e", 0.2337, 0.25, 0.5489], ["Hg", "2e", 0.6305, 0.25, 0.1644], ["U", "2e", 0.8032, 0.25, 0.7041], ["Cl", "2e", 0.8037, 0.25, 0.9364], ["Cl", "2e", 0.8195, 0.25, 0.4768], ["Cl", "4f", 0.0238, 0.0009, 0.7568], ["Cl", "4f", 0.4089, 0.0057, 0.3359]], "relaxed_in": "r²SCAN+rVV10", "starting_structure": "a calculated one from the Alexandria database"}, "ground_state": {"method": "r²SCAN+rVV10", "program": "dft", "energy_above_hull_meV_per_atom": 82, "magnetic_order": "ferromagnetic", "kind_of_order_is_decided_in_this_method": false}, "notes_on_the_results": {"notes": ["The fit is too poor for any of the figures below to be given as a value. Such a misfit comes from couplings of more than two spins, from orbitals that are filled differently in different orders, or from longer couplings than could be fitted.", "They are fitted to E = −Σ J e·e over pairs of unit vectors, so a positive J favours parallel spins. There are 5 couplings, out to 9.0 Å, which take in those of longer bonds. Of the couplings, 1 is too small to tell from none, and taken as none. The fit misses the energies by 1.3 meV per spin, where those energies span 13 meV per spin. The spins are U 2.0 μB, by the orders' net moments. Spin–orbit coupling is left out, and the functional describes the f moments of U badly, so what follows may be far from the truth.", "The chief couplings in meV, each with the first atom's number of such neighbours: U–U −4.32 (2 at 7.29 Å), +1.97 (2 at 7.50 Å), +1.50 (2 at 7.60 Å), −0.90 (2 at 8.96 Å).", "All of one atom's couplings add up to: U −3.51 meV.", "Cooled in UppASD, the model ends in a spiral with a period of about 12 Å, 7.3 meV per spin below this order. In that state the U–U pairs at 7.29 Å that are parallel in this order have a mean cosine of −0.92, and the U–U pairs at 8.96 Å that are parallel in this order have a mean cosine of −1.00.", "In a classical Monte Carlo (UppASD) the cooled state orders at 20 K, against 43 K in mean field. That state isn't the collinear order that was calculated. The Curie–Weiss temperature is −14 K for these classical spins.", "The remaining notes are on the crystal's structure and ground state.", "The crystal's relaxation began in space group Pmmn with 20 atoms in the primitive cell, and didn't keep that symmetry.", "A partly filled 5f shell has several states in r²SCAN, and a calculation can end in one that is up to 0.1 eV per atom above the lowest, with another gap and another ranking of the magnetic orders. An order of the 5f electrons can distort a crystal far more here than it really does: in our tests it strained a cubic one by 3.5%. In our tests against measurement, r²SCAN bound uranium's fluorides and chlorides too strongly, by 0.06 to 0.24 eV per atom, and most at its highest valences.", "The magnetic order is undecided, since an order that lay near or below parallel spins in rougher runs has no final run on this structure."]}, "run_times": {"this_property": ["r²SCAN+rVV10 single point, 11 runs (spin-polarised): from 19 s (40 atoms, 8 k-points) to 73 s (80 atoms, 4 k-points) on 16 vCPUs, summing to 8.4 min.", "UppASD, classical Heisenberg Monte Carlo temperature scan with the model's ground state (4 spins and 16 couplings per cell, supercells of some thousands of spins): 20 s on 16 vCPUs (Intel Xeon).", "Together these used 2.3 vCPU-hours."]}}